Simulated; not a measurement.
{"formula": "C13H16O2", "space_group": "C2", "property": "relaxed structure and formation energy", "method": {"name": "r²SCAN+rVV10", "program": "dft", "known_error": "On molecular and organic crystals with hydrogen in our tests, none with a Hubbard U, it put 14 formation energies 0.1 eV per atom below their measured enthalpies, and made volumes 5% too small, on average. Its competing phases and elements may have used any of our builds. Put on one zero, their energies agreed within 0.13 meV per atom in nine of ten, but about one magnetic run in fifty ended in another state."}, "notes": ["The hull is built from a list of measured and predicted phases of these elements, in the same method. Most of those were relaxed by a learned potential and then loosely by DFT, which in a few left the potential's cell as it was.", "The formation energy leaves out zero-point energy, which matters with so much hydrogen.", "The cohesive energy is relative to free atoms, and not to free molecules.", "An organic compound can lie far above the hull and still keep, since its bonds change only over high barriers.", "The groups are judged by their atoms' distances, and leave out bonds to metals.", "A label such as C1 counts that element's sites, in the structure's order.", "The formation energy is relative to graphite, H₂ molecules and O₂ molecules.", "Our list of phases has no other structure of this formula, so none was compared.", "In a crystal of molecules, the gap in r²SCAN+rVV10 was typically 35 to 45% narrower than by G₀W₀ in our tests."], "values": {"formation_energy_eV_per_atom": -0.193, "energy_above_hull_meV_per_atom": 138, "cohesive_energy_eV_per_atom": 4.82, "band_gap_eV": 3.89, "gap_is_direct": false, "least_direct_gap_eV": 3.93, "density_g_per_cm3": 1.26, "volume_Å3_per_atom": 8.65, "magnetic_order": "none", "covalent_groups_of_non_metals_per_formula_unit": {"C13H16O2": 1}, "dimensions_of_bonding": 0, "is_polar": true, "nearest_neighbours_Å": {"H–O": 0.98, "C–H": 1.08, "C–O": 1.22, "C–C": 1.39}, "neighbours": {"C1, C2, C3 and C5": "2 H at 1.09 to 1.10 Å (106 to 108° apart) and 2 C at 1.50 to 1.54 Å (C–C–C 110 to 112°)", "C4, C6, C7, C11 and C13": "1 H at 1.08 to 1.09 Å and 2 C at 1.39 Å (C–C–C 119 to 121°)", "C8": "1 H at 1.10 Å and 3 C (1 at 1.51 and 2 at 1.53 Å)", "C9": "3 C (2 at 1.39 and 1 at 1.51 Å)", "C10": "1 O at 1.22 Å and 2 C at 1.50 and 1.51 Å", "C12": "1 H at 1.10 Å, 1 O at 1.41 Å and 2 C at 1.51 and 1.53 Å", "H1, H2, H3, H4, H5, H6, H7, H8, H9, H10, H11, H12, H13, H14 and H16": "1 C at 1.08 to 1.10 Å", "H15": "1 O at 0.98 Å, facing 1 O at 1.76 Å (O–H···O 166°)", "O1": "1 H at 0.98 Å and 1 C at 1.41 Å", "O2": "1 C at 1.22 Å"}, "lowest_mixture_of_other_formulas": [{"formula": "CH4", "space_group": "I-43m", "share_of_atoms": 0.484, "formation_energy_eV_per_atom": -0.258, "structure_is_from": "the Materials Project"}, {"formula": "C", "share_of_atoms": 0.323}, {"formula": "H2O", "space_group": "R-3", "share_of_atoms": 0.194, "formation_energy_eV_per_atom": -1.067, "structure_is_from": "the Materials Project"}], "energy_above_that_mixture_meV_per_atom": 138}, "structure": {"cell": {"a": 20.804, "b": 5.479, "c": 10.22, "beta": 112.92}, "sites": [["C", "4c", 0.0193, 0, 0.2141], ["C", "4c", 0.0439, 0.0376, 0.374], ["C", "4c", 0.064, 0.807, 0.1827], ["C", "4c", 0.1157, 0.4787, 0.8211], ["C", "4c", 0.1218, 0.1042, 0.4417], ["C", "4c", 0.131, 0.4897, 0.9662], ["C", "4c", 0.1376, 0.6639, 0.7548], ["C", "4c", 0.1411, 0.8818, 0.2413], ["C", "4c", 0.1684, 0.6859, 0.047], ["C", "4c", 0.1662, 0.9309, 0.3986], ["C", "4c", 0.174, 0.8618, 0.8348], ["C", "4c", 0.1876, 0.6987, 0.2054], ["C", "4c", 0.1891, 0.8732, 0.9796], ["H", "4c", 0.0138, 0.1809, 0.3987], ["H", "4c", 0.0356, 0.945, 0.83], ["H", "4c", 0.0231, 0.1726, 0.163], ["H", "4c", 0.0348, 0.8695, 0.4224], ["H", "4c", 0.0473, 0.7758, 0.0689], ["H", "4c", 0.0586, 0.6322, 0.2297], ["H", "4c", 0.0878, 0.3221, 0.7607], ["H", "4c", 0.1152, 0.3425, 0.0179], ["H", "4c", 0.1293, 0.2845, 0.4031], ["H", "4c", 0.1274, 0.6529, 0.6424], ["H", "4c", 0.1413, 0.1116, 0.5575], ["H", "4c", 0.1448, 0.0592, 0.1944], ["H", "4c", 0.1921, 1.006, 0.7854], ["H", "4c", 0.2187, 1.0265, 0.0413], ["H", "4c", 0.221, 0.4433, 0.3507], ["H", "4c", 0.2414, 0.7671, 0.2554], ["O", "4c", 0.1828, 0.4634, 0.258], ["O", "4c", 0.219, 0.8365, 0.484]], "relaxed_in": "r²SCAN+rVV10", "before_relaxation": {"source": "a measured one from the Crystallography Open Database", "space_group": "C2", "cell": {"a": 21.308, "b": 5.769, "c": 10.172, "beta": 111.95}, "sites": [["C", "4c", 0.0226, 0, 0.2156], ["C", "4c", 0.0481, 0.033, 0.3745], ["C", "4c", 0.0667, 0.821, 0.1841], ["C", "4c", 0.1162, 0.468, 0.8259], ["C", "4c", 0.1224, 0.112, 0.4313], ["C", "4c", 0.1314, 0.492, 0.9705], ["C", "4c", 0.1371, 0.632, 0.7548], ["C", "4c", 0.1412, 0.893, 0.2332], ["C", "4c", 0.1675, 0.683, 0.0402], ["C", "4c", 0.1675, 0.955, 0.3901], ["C", "4c", 0.1726, 0.819, 0.8226], ["C", "4c", 0.186, 0.714, 0.2016], ["C", "4c", 0.1873, 0.847, 0.9671], ["H", "4c", 0.0211, 0.1386, 0.4016], ["H", "4c", 0.0234, 0.9563, 0.8208], ["H", "4c", 0.0271, 0.1451, 0.1726], ["H", "4c", 0.0466, 0.8842, 0.4195], ["H", "4c", 0.0504, 0.7828, 0.0857], ["H", "4c", 0.0648, 0.6756, 0.234], ["H", "4c", 0.093, 0.3329, 0.7765], ["H", "4c", 0.1171, 0.3805, 0.0209], ["H", "4c", 0.1239, 0.2655, 0.392], ["H", "4c", 0.1267, 0.6131, 0.6551], ["H", "4c", 0.1395, 0.1284, 0.5319], ["H", "4c", 0.1423, 0.0273, 0.1817], ["H", "4c", 0.186, 0.9346, 0.7723], ["H", "4c", 0.2114, 0.9767, 0.0151], ["H", "4c", 0.2121, 0.4935, 0.3602], ["H", "4c", 0.2315, 0.7683, 0.241], ["O", "4c", 0.1828, 0.494, 0.2616], ["O", "4c", 0.2205, 0.8799, 0.4729]]}}, "measured": ["Measured at 296 K: a = 21.308 Å, b = 5.769 Å, c = 10.172 Å and β = 111.95° (Kitamura and Nakano, Crystal Growth & Design, 2003; COD 4505647). The relaxed volume is 7.5% smaller. In the measured cell, the relaxed fractional coordinates put every atom but H within 0.29 Å of its measured place, and every H within 0.45 Å. A measured place of H is often rough, above all where it was found with X-rays, which hardly see H and put it too near the atom that it is bonded to."], "notes_on_the_results": {"notes": ["DFT reaches this structure both by itself and after a learned potential has taken the relaxation's first steps. No distortion of lower symmetry was looked for, except any that an order of spins or orbitals brings, so the crystal may be unstable against one.", "Its volume ends 7% smaller than in the measured structure from which it began. The calculation leaves out thermal and zero-point expansion.", "The strongest bonds, judged by their lengths, form separate C₁₃H₁₆O₂ groups, and the shortest contact between those is H–O at 1.76 Å. Between atoms other than H it is O–O at 2.72 Å.", "No moments survive from a start with parallel spins.", "The band gap is indirect, from the zone-boundary point k = (0, 0, 0.5) to the zone-boundary point k = (1, 0, 0). The least direct gap lies at a point near k = (0.68, 0, 0.2). Here k is in the reciprocal axes of the conventional cell."]}, "run_times": {"relaxation_and_ground_state": ["The learned potential PET-MAD, first guess at the structure, which DFT may not use (62 atoms): 33 s on 4 vCPUs (Intel Xeon).", "r²SCAN+rVV10 single point, 2 runs (62 atoms, 16 k-points, spin-polarised): 22 to 43 s each on 16 vCPUs (Intel Xeon).", "r²SCAN+rVV10 relaxation, 5 runs (62 atoms): from 19 s (12 k-points, 3 steps) to 48 s (16 k-points, 14 steps) on 16 vCPUs (Intel Xeon), summing to 2.5 min.", "r²SCAN+rVV10 single point with band energies, 3 runs (62 atoms, 24 k-points): from 7 s (bands at 11 k-points) to 34 s (bands at 40 k-points) on 16 vCPUs, summing to 56 s.", "Together these used 75 vCPU-minutes."]}}